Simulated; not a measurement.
{"material": "amorphous Ta₀.₉Ca₀.₁O₂.₃₅ on GaN", "family": "amorphous insulators on GaN and silicon carbide", "design": {"channel": "GaN", "host": "Ta", "guest": "Ca", "share": 0.1, "nitrogen": 0}, "what": "one periodic stack of amorphous Ta₀.₉Ca₀.₁O₂.₃₅ and GaN(0001), with two interfaces", "formula": "Ca3Ga120Ta28H18N120O82", "method": "Quenched from the melt with the learned potential PET-MAD, and partly relaxed in r²SCAN with the channel's inner planes held. The barriers use this stack's line-up, HSE06 edges for the channel, and dielectric-dependent PBE0 edges for the vibrating glass. The channel is two mirrored halves, whose backs are capped with hydrogen and face each other across a gap.", "check_against_measurements": {"summary": "Barriers for holes were compared with 18 photoemission values from three groups, mostly of simple oxides on GaN. A change of insulator within one group's values was 0.63 eV off, against 1.03 eV for predicting no change, but among the metal oxides alone it was hardly better than predicting no change. Barriers for electrons failed the same check (1.6 eV off, no better than no change), and oxynitrides, the interface's own dipole and the other properties are unchecked.", "properties": {"barrier for holes": {"bar": "missed, with an error in a change of 0.63 eV, where 0.5 was allowed and predicting no change gives 1.03", "least_change_taken_as_resolved": "0.65 eV"}}, "failed": {"barrier for electrons": "an error in a change of 1.63 eV, against a bar of 0.50 and 1.60 for predicting no change"}}, "known_limit": "Against 12 measured cases on GaN and SiC, ten of this method's conduction edges were within about 0.8 eV, as often high as low. MgO's was about 3 eV too low, and that of an oxide of Al and Ti 1.5 eV too high. So a change in the barrier for electrons between insulators was no better than predicting none.", "caveats": ["By our own rule, a cell is partly crystallised if its cations' strongest Bragg peak is over half a perfect crystal's. Glassy ones have 0.15 to 0.4 of it, and some lie between.", "The hybrid's gaps of these glasses can miss those of real films by about 2 eV either way. Silica's is 9.9 eV against a measured 8.9 (Afanas'ev and Stesmans, 2000), and MgO's barriers on GaN are 2.3 eV for holes and 0.1 for electrons, against a measured 1.2 and 2.8 (Supardan and colleagues, 2019)."], "against_photoemission": "This very pair wasn't compared. In the check's Ta₂O₅ on GaN, the insulator's conduction edge over the channel's valence edge is 0.78 eV above one group's measured value, and the barrier for holes is 0.44 eV above one group's measured value. This design may miss by another amount.", "quench_ps": 13.8, "partly_crystallised": false, "strongest_bragg_peak_of_the_cations": 0.338, "barriers_ev": {"electrons": 1.34, "holes": 1.233}, "r2scan_gap_at_one_k_point_ev": 2.425, "largest_force_left_ev_angstrom": 0.066, "structure_from_learned_potential": {"lattice_angstrom": [[9.567, 5.524, 0.0], [-9.567, 5.524, 0.0], [0.0, 0.0, 47.095]], "sites_fractional": [["Ga", 0.0018, 0.4994, 0.5966], ["Ga", 0.1688, 0.833, 0.5952], ["Ga", 0.9981, 0.0013, 0.5964], ["Ga", 0.1669, 0.3336, 0.5966], ["Ga", 0.3317, 0.6645, 0.5934], ["Ga", 0.3317, 0.1665, 0.5959], ["Ga", 0.4986, 0.4981, 0.5953], ["Ga", 0.6657, 0.8328, 0.5949], ["Ga", 0.5015, 0.0, 0.5951], ["Ga", 0.6668, 0.3343, 0.5949], ["Ga", 0.833, 0.6672, 0.596], ["Ga", 0.8353, 0.167, 0.5951], ["N", 0.1643, 0.6657, 0.5813], ["N", 0.3345, 0.0017, 0.5821], ["N", 0.1642, 0.1663, 0.5824], ["N", 0.3333, 0.4982, 0.5818], ["N", 0.4998, 0.8322, 0.5814], ["N", 0.4986, 0.3312, 0.5817], ["N", 0.6655, 0.6657, 0.5821], ["N", 0.8328, 0.9991, 0.5814], ["N", 0.6676, 0.1674, 0.5824], ["N", 0.8362, 0.5016, 0.5824], ["N", 0.0007, 0.8345, 0.5834], ["N", 0.0017, 0.3334, 0.5821], ["Ga", 0.1656, 0.6662, 0.5403], ["Ga", 0.3335, 0.0005, 0.5407], ["Ga", 0.1661, 0.1667, 0.541], ["Ga", 0.3332, 0.4992, 0.5404], ["Ga", 0.5003, 0.8333, 0.5403], ["Ga", 0.4996, 0.3328, 0.5405], ["Ga", 0.6665, 0.6665, 0.5407], ["Ga", 0.8336, 0.0, 0.5405], ["Ga", 0.6669, 0.1668, 0.5407], ["Ga", 0.8344, 0.5005, 0.5409], ["Ga", 0.0001, 0.8337, 0.5412], ["Ga", 0.0007, 0.3336, 0.5408], ["N", 0.0, 0.5, 0.527], ["N", 0.1667, 0.8333, 0.527], ["N", 0.0, 0.0, 0.527], ["N", 0.1667, 0.3333, 0.527], ["N", 0.3333, 0.6667, 0.527], ["N", 0.3333, 0.1667, 0.527], ["N", 0.5, 0.5, 0.527], ["N", 0.6667, 0.8333, 0.527], ["N", 0.5, 0.0, 0.527], ["N", 0.6667, 0.3333, 0.527], ["N", 0.8333, 0.6667, 0.527], ["N", 0.8333, 0.1667, 0.527], ["Ga", 0.0, 0.5, 0.4855], ["Ga", 0.1667, 0.8333, 0.4855], ["Ga", 0.0, 0.0, 0.4855], ["Ga", 0.1667, 0.3333, 0.4855], ["Ga", 0.3333, 0.6667, 0.4855], ["Ga", 0.3333, 0.1667, 0.4855], ["Ga", 0.5, 0.5, 0.4855], ["Ga", 0.6667, 0.8333, 0.4855], ["Ga", 0.5, 0.0, 0.4855], ["Ga", 0.6667, 0.3333, 0.4855], ["Ga", 0.8333, 0.6667, 0.4855], ["Ga", 0.8333, 0.1667, 0.4855], ["N", 0.1667, 0.6667, 0.4719], ["N", 0.3333, 1.0, 0.4719], ["N", 0.1667, 0.1667, 0.4719], ["N", 0.3333, 0.5, 0.4719], ["N", 0.5, 0.8333, 0.4719], ["N", 0.5, 0.3333, 0.4719], ["N", 0.6667, 0.6667, 0.4719], ["N", 0.8333, 1.0, 0.4719], ["N", 0.6667, 0.1667, 0.4719], ["N", 0.8333, 0.5, 0.4719], ["N", 0.0, 0.8333, 0.4719], ["N", 1.0, 0.3333, 0.4719], ["Ga", 0.1667, 0.6667, 0.4303], ["Ga", 0.3333, 1.0, 0.4303], ["Ga", 0.1667, 0.1667, 0.4303], ["Ga", 0.3333, 0.5, 0.4303], ["Ga", 0.5, 0.8333, 0.4303], ["Ga", 0.5, 0.3333, 0.4303], ["Ga", 0.6667, 0.6667, 0.4303], ["Ga", 0.8333, 1.0, 0.4303], ["Ga", 0.6667, 0.1667, 0.4303], ["Ga", 0.8333, 0.5, 0.4303], ["Ga", 0.0, 0.8333, 0.4303], ["Ga", 1.0, 0.3333, 0.4303], ["N", 0.0, 0.5, 0.4167], ["N", 0.1667, 0.8333, 0.4167], ["N", 0.0, 0.0, 0.4167], ["N", 0.1667, 0.3333, 0.4167], ["N", 0.3333, 0.6667, 0.4167], ["N", 0.3333, 0.1667, 0.4167], ["N", 0.5, 0.5, 0.4167], ["N", 0.6667, 0.8333, 0.4167], ["N", 0.5, 0.0, 0.4167], ["N", 0.6667, 0.3333, 0.4167], ["N", 0.8333, 0.6667, 0.4167], ["N", 0.8333, 0.1667, 0.4167], ["Ga", 0.0, 0.5, 0.3752], ["Ga", 0.1667, 0.8333, 0.3752], ["Ga", 0.0, 0.0, 0.3752], ["Ga", 0.1667, 0.3333, 0.3752], ["Ga", 0.3333, 0.6667, 0.3752], ["Ga", 0.3333, 0.1667, 0.3752], ["Ga", 0.5, 0.5, 0.3752], ["Ga", 0.6667, 0.8333, 0.3752], ["Ga", 0.5, 0.0, 0.3752], ["Ga", 0.6667, 0.3333, 0.3752], ["Ga", 0.8333, 0.6667, 0.3752], ["Ga", 0.8333, 0.1667, 0.3752], ["N", 0.1667, 0.6667, 0.3616], ["N", 0.3333, 1.0, 0.3616], ["N", 0.1667, 0.1667, 0.3616], ["N", 0.3333, 0.5, 0.3616], ["N", 0.5, 0.8333, 0.3616], ["N", 0.5, 0.3333, 0.3616], ["N", 0.6667, 0.6667, 0.3616], ["N", 0.8333, 1.0, 0.3616], ["N", 0.6667, 0.1667, 0.3616], ["N", 0.8333, 0.5, 0.3616], ["N", 0.0, 0.8333, 0.3616], ["N", 1.0, 0.3333, 0.3616], ["H", 0.3333, 1.0, 0.3399], ["H", 0.1667, 0.1667, 0.3399], ["H", 0.3333, 0.5, 0.3399], ["H", 0.5, 0.8333, 0.3399], ["H", 0.6667, 0.6667, 0.3399], ["H", 0.6667, 0.1667, 0.3399], ["H", 0.8333, 0.5, 0.3399], ["H", 0.0, 0.8333, 0.3399], ["H", 1.0, 0.3333, 0.3399], ["Ga", 0.9999, 0.5017, 0.0002], ["Ga", 0.1674, 0.8367, 0.9994], ["Ga", 0.0028, 0.0018, 0.0018], ["Ga", 0.1647, 0.3357, 1.0], ["Ga", 0.3345, 0.6675, 0.9994], ["Ga", 0.3351, 0.17, 0.9992], ["Ga", 0.5022, 0.5018, 0.9994], ["Ga", 0.6646, 0.8309, 0.0027], ["Ga", 0.5066, 0.0016, 0.0009], ["Ga", 0.668, 0.3331, 0.0004], ["Ga", 0.8363, 0.6708, 0.9993], ["Ga", 0.8363, 0.169, 0.0019], ["N", 0.1687, 0.6698, 0.0125], ["N", 0.3372, 0.0031, 0.0124], ["N", 0.1691, 0.1699, 0.0134], ["N", 0.3345, 0.5007, 0.0132], ["N", 0.4987, 0.8317, 0.0146], ["N", 0.5013, 0.3354, 0.013], ["N", 0.6685, 0.6658, 0.014], ["N", 0.8334, 0.0002, 0.0142], ["N", 0.6707, 0.1694, 0.015], ["N", 0.8328, 0.5027, 0.0131], ["N", 0.002, 0.8353, 0.0145], ["N", 0.9995, 0.3357, 0.015], ["Ga", 0.1671, 0.6672, 0.0545], ["Ga", 0.3337, 0.0005, 0.0545], ["Ga", 0.1675, 0.1676, 0.0549], ["Ga", 0.3336, 0.5001, 0.0546], ["Ga", 0.4993, 0.8329, 0.0555], ["Ga", 0.5003, 0.3338, 0.0547], ["Ga", 0.6672, 0.6658, 0.0552], ["Ga", 0.8335, 0.0003, 0.0556], ["Ga", 0.6675, 0.1673, 0.0557], ["Ga", 0.8332, 0.5004, 0.0547], ["Ga", 0.0001, 0.8331, 0.0553], ["Ga", 0.0001, 0.3338, 0.0556], ["N", 0.0, 0.5, 0.0687], ["N", 0.1667, 0.8333, 0.0687], ["N", 0.0, 0.0, 0.0687], ["N", 0.1667, 0.3333, 0.0687], ["N", 0.3333, 0.6667, 0.0687], ["N", 0.3333, 0.1667, 0.0687], ["N", 0.5, 0.5, 0.0687], ["N", 0.6667, 0.8333, 0.0687], ["N", 0.5, 0.0, 0.0687], ["N", 0.6667, 0.3333, 0.0687], ["N", 0.8333, 0.6667, 0.0687], ["N", 0.8333, 0.1667, 0.0687], ["Ga", 0.0, 0.5, 0.1103], ["Ga", 0.1667, 0.8333, 0.1103], ["Ga", 0.0, 0.0, 0.1103], ["Ga", 0.1667, 0.3333, 0.1103], ["Ga", 0.3333, 0.6667, 0.1103], ["Ga", 0.3333, 0.1667, 0.1103], ["Ga", 0.5, 0.5, 0.1103], ["Ga", 0.6667, 0.8333, 0.1103], ["Ga", 0.5, 0.0, 0.1103], ["Ga", 0.6667, 0.3333, 0.1103], ["Ga", 0.8333, 0.6667, 0.1103], ["Ga", 0.8333, 0.1667, 0.1103], ["N", 0.1667, 0.6667, 0.1239], ["N", 0.3333, 1.0, 0.1239], ["N", 0.1667, 0.1667, 0.1239], ["N", 0.3333, 0.5, 0.1239], ["N", 0.5, 0.8333, 0.1239], ["N", 0.5, 0.3333, 0.1239], ["N", 0.6667, 0.6667, 0.1239], ["N", 0.8333, 1.0, 0.1239], ["N", 0.6667, 0.1667, 0.1239], ["N", 0.8333, 0.5, 0.1239], ["N", 0.0, 0.8333, 0.1239], ["N", 1.0, 0.3333, 0.1239], ["Ga", 0.1667, 0.6667, 0.1654], ["Ga", 0.3333, 1.0, 0.1654], ["Ga", 0.1667, 0.1667, 0.1654], ["Ga", 0.3333, 0.5, 0.1654], ["Ga", 0.5, 0.8333, 0.1654], ["Ga", 0.5, 0.3333, 0.1654], ["Ga", 0.6667, 0.6667, 0.1654], ["Ga", 0.8333, 1.0, 0.1654], ["Ga", 0.6667, 0.1667, 0.1654], ["Ga", 0.8333, 0.5, 0.1654], ["Ga", 0.0, 0.8333, 0.1654], ["Ga", 1.0, 0.3333, 0.1654], ["N", 0.0, 0.5, 0.179], ["N", 0.1667, 0.8333, 0.179], ["N", 0.0, 0.0, 0.179], ["N", 0.1667, 0.3333, 0.179], ["N", 0.3333, 0.6667, 0.179], ["N", 0.3333, 0.1667, 0.179], ["N", 0.5, 0.5, 0.179], ["N", 0.6667, 0.8333, 0.179], ["N", 0.5, 0.0, 0.179], ["N", 0.6667, 0.3333, 0.179], ["N", 0.8333, 0.6667, 0.179], ["N", 0.8333, 0.1667, 0.179], ["Ga", 0.0, 0.5, 0.2206], ["Ga", 0.1667, 0.8333, 0.2206], ["Ga", 0.0, 0.0, 0.2206], ["Ga", 0.1667, 0.3333, 0.2206], ["Ga", 0.3333, 0.6667, 0.2206], ["Ga", 0.3333, 0.1667, 0.2206], ["Ga", 0.5, 0.5, 0.2206], ["Ga", 0.6667, 0.8333, 0.2206], ["Ga", 0.5, 0.0, 0.2206], ["Ga", 0.6667, 0.3333, 0.2206], ["Ga", 0.8333, 0.6667, 0.2206], ["Ga", 0.8333, 0.1667, 0.2206], ["N", 0.1667, 0.6667, 0.2342], ["N", 0.3333, 1.0, 0.2342], ["N", 0.1667, 0.1667, 0.2342], ["N", 0.3333, 0.5, 0.2342], ["N", 0.5, 0.8333, 0.2342], ["N", 0.5, 0.3333, 0.2342], ["N", 0.6667, 0.6667, 0.2342], ["N", 0.8333, 1.0, 0.2342], ["N", 0.6667, 0.1667, 0.2342], ["N", 0.8333, 0.5, 0.2342], ["N", 0.0, 0.8333, 0.2342], ["N", 1.0, 0.3333, 0.2342], ["H", 0.3333, 1.0, 0.2558], ["H", 0.1667, 0.1667, 0.2558], ["H", 0.3333, 0.5, 0.2558], ["H", 0.5, 0.8333, 0.2558], ["H", 0.6667, 0.6667, 0.2558], ["H", 0.6667, 0.1667, 0.2558], ["H", 0.8333, 0.5, 0.2558], ["H", 0.0, 0.8333, 0.2558], ["H", 1.0, 0.3333, 0.2558], ["O", 0.9062, 0.5082, 0.8637], ["O", 0.4854, 0.3376, 0.68], ["Ta", 0.9437, 0.9857, 0.7764], ["Ca", 0.8086, 0.2986, 0.6658], ["O", 0.4362, 0.2977, 0.8213], ["O", 0.4678, 0.4316, 0.7379], ["Ta", 0.5293, 0.086, 0.746], ["O", 0.3327, 0.9307, 0.7489], ["Ta", 0.481, 0.363, 0.8591], ["Ta", 0.1493, 0.4843, 0.6618], ["Ta", 0.0794, 0.6354, 0.8816], ["O", 0.7427, 0.8251, 0.8594], ["Ta", 0.709, 0.7073, 0.8286], ["O", 0.4828, 0.777, 0.6762], ["O", 0.33, 0.4894, 0.9122], ["O", 0.6748, 0.8261, 0.9629], ["O", 0.6542, 0.294, 0.9622], ["O", 0.865, 0.7022, 0.9608], ["O", 0.335, 0.1896, 0.96], ["O", 0.1502, 0.8561, 0.961], ["O", 0.0028, 0.7064, 0.908], ["Ta", 0.6495, 0.1599, 0.938], ["O", 0.1616, 0.9976, 0.9143], ["O", 0.6147, 0.5886, 0.6906], ["Ta", 0.6671, 0.5001, 0.6547], ["Ta", 0.3164, 0.8297, 0.8435], ["Ta", 0.6562, 0.9062, 0.8808], ["O", 0.6288, 0.5395, 0.8582], ["O", 0.5049, 0.1647, 0.7803], ["O", 0.1317, 0.0879, 0.7776], ["O", 0.7796, 0.8372, 0.7991], ["O", 0.2093, 0.6596, 0.6813], ["O", 0.1324, 0.3457, 0.9627], ["Ta", 0.8898, 0.1955, 0.8329], ["Ta", 0.9983, 0.3529, 0.9384], ["Ta", 0.3005, 0.8015, 0.7189], ["O", 0.9793, 0.9997, 0.6362], ["O", 0.1932, 0.8374, 0.6344], ["O", 0.562, 0.2356, 0.7228], ["Ta", 0.3418, 0.8245, 0.6535], ["O", 0.7037, 0.0986, 0.7493], ["Ca", 0.1355, 0.9714, 0.6645], ["O", 0.4842, 0.1103, 0.9163], ["O", 0.8494, 0.1607, 0.9608], ["O", 0.6941, 0.1434, 0.8205], ["O", 0.8706, 0.8878, 0.9159], ["O", 0.1907, 0.3542, 0.6362], ["O", 0.8075, 0.6517, 0.6351], ["O", 0.3782, 0.2815, 0.8955], ["O", 0.7163, 0.3922, 0.8139], ["O", 0.3067, 0.9151, 0.6864], ["O", 0.3478, 0.6619, 0.7276], ["Ta", 0.1766, 0.3915, 0.8841], ["O", 0.8879, 0.0296, 0.7428], ["O", 0.9227, 0.1039, 0.8045], ["O", 0.2027, 0.5504, 0.8588], ["O", 0.3262, 0.4815, 0.6807], ["O", 0.0196, 0.3654, 0.6855], ["O", 0.5159, 0.6124, 0.8171], ["O", 0.4992, 0.8658, 0.8604], ["Ta", 0.4768, 0.6488, 0.7011], ["O", 0.515, 0.9409, 0.7185], ["O", 0.7412, 0.0793, 0.6845], ["O", 0.841, 0.1576, 0.634], ["O", 0.3032, 0.1672, 0.6345], ["O", 0.3351, 0.7178, 0.8151], ["Ta", 0.7253, 0.9775, 0.7188], ["O", 0.785, 0.0823, 0.8649], ["O", 0.6741, 0.3544, 0.6339], ["O", 0.2611, 0.8036, 0.883], ["Ta", 0.4574, 0.6229, 0.9365], ["O", 0.8525, 0.6692, 0.8233], ["O", 0.7547, 0.4605, 0.6853], ["O", 0.9849, 0.9938, 0.9623], ["O", 0.8388, 0.9266, 0.6902], ["O", 0.8197, 0.2896, 0.9193], ["Ta", 0.0042, 0.8301, 0.9368], ["O", 0.0621, 0.2547, 0.9108], ["O", 0.682, 0.849, 0.6341], ["O", 0.1106, 0.7132, 0.8406], ["O", 0.5618, 0.246, 0.8605], ["O", 0.9855, 0.4831, 0.9617], ["O", 0.7691, 0.5296, 0.74], ["O", 0.6268, 0.7843, 0.7257], ["O", 0.9474, 0.8171, 0.7618], ["Ta", 0.3341, 0.1423, 0.9226], ["O", 0.5142, 0.5263, 0.9602], ["O", 0.4875, 0.9713, 0.6338], ["O", 0.4986, 0.4752, 0.6344], ["O", 0.3082, 0.6601, 0.6321], ["O", 0.7021, 0.0148, 0.9172], ["Ta", 0.8168, 0.9709, 0.943], ["O", 0.5579, 0.0108, 0.964], ["Ta", 0.9489, 0.6587, 0.7529], ["Ta", 0.8189, 0.994, 0.6548], ["Ta", 0.5598, 0.1957, 0.8206], ["O", 0.2433, 0.4206, 0.7976], ["O", 0.0129, 0.478, 0.6352], ["Ta", 0.8998, 0.5211, 0.8232], ["O", 0.333, 0.4212, 0.8567], ["O", 0.361, 0.6783, 0.9603], ["O", 0.0918, 0.4958, 0.906], ["O", 0.9872, 0.5907, 0.7849], ["O", 0.9513, 0.3787, 0.8197], ["O", 0.0992, 0.7097, 0.7284], ["O", 0.5716, 0.7481, 0.9078], ["Ca", 0.3319, 0.2912, 0.7778], ["Ta", 0.3156, 0.3053, 0.6615], ["O", 0.0566, 0.2656, 0.8552], ["Ta", 0.6003, 0.4254, 0.7161], ["Ta", 0.3241, 0.5433, 0.8253], ["O", 0.3867, 0.0078, 0.8293], ["O", 0.1924, 0.1742, 0.6848]]}, "structure_after_r2scan": {"lattice_angstrom": [[9.567, 5.524, 0.0], [-9.567, 5.524, 0.0], [0.0, 0.0, 47.095]], "sites_fractional": [["Ga", 0.001, 0.4988, 0.5964], ["Ga", 0.1691, 0.8323, 0.5958], ["Ga", 0.9971, 0.0002, 0.5966], ["Ga", 0.1658, 0.333, 0.5964], ["Ga", 0.3307, 0.6637, 0.5937], ["Ga", 0.3308, 0.1662, 0.596], ["Ga", 0.498, 0.4976, 0.5947], ["Ga", 0.6643, 0.8317, 0.5951], ["Ga", 0.5004, 0.9993, 0.5949], ["Ga", 0.666, 0.3341, 0.5953], ["Ga", 0.8327, 0.6664, 0.5958], ["Ga", 0.835, 0.1666, 0.5949], ["N", 0.164, 0.6652, 0.5814], ["N", 0.3339, 0.0016, 0.5822], ["N", 0.1632, 0.1657, 0.5825], ["N", 0.3325, 0.4979, 0.5817], ["N", 0.4988, 0.8313, 0.5815], ["N", 0.4982, 0.3307, 0.5817], ["N", 0.6654, 0.6656, 0.5821], ["N", 0.8318, 0.998, 0.5815], ["N", 0.6672, 0.1674, 0.5826], ["N", 0.8353, 0.5007, 0.5824], ["N", 0.0009, 0.8341, 0.5835], ["N", 0.0011, 0.3331, 0.582], ["Ga", 0.1657, 0.6663, 0.5405], ["Ga", 0.3334, 0.0005, 0.5408], ["Ga", 0.1659, 0.1667, 0.541], ["Ga", 0.333, 0.4993, 0.5405], ["Ga", 0.5001, 0.8331, 0.5403], ["Ga", 0.4996, 0.3325, 0.5406], ["Ga", 0.6666, 0.6667, 0.5407], ["Ga", 0.8335, 0.9998, 0.5405], ["Ga", 0.6668, 0.1669, 0.5408], ["Ga", 0.8342, 0.5003, 0.541], ["Ga", 0.0003, 0.8337, 0.5413], ["Ga", 0.0007, 0.3337, 0.5408], ["N", 0.0, 0.5, 0.527], ["N", 0.1667, 0.8333, 0.527], ["N", 0.0, 0.0, 0.527], ["N", 0.1667, 0.3333, 0.527], ["N", 0.3333, 0.6667, 0.527], ["N", 0.3333, 0.1667, 0.527], ["N", 0.5, 0.5, 0.527], ["N", 0.6667, 0.8333, 0.527], ["N", 0.5, 0.0, 0.527], ["N", 0.6667, 0.3333, 0.527], ["N", 0.8333, 0.6667, 0.527], ["N", 0.8333, 0.1667, 0.527], ["Ga", 0.0, 0.5, 0.4855], ["Ga", 0.1667, 0.8333, 0.4855], ["Ga", 0.0, 0.0, 0.4855], ["Ga", 0.1667, 0.3333, 0.4855], ["Ga", 0.3333, 0.6667, 0.4855], ["Ga", 0.3333, 0.1667, 0.4855], ["Ga", 0.5, 0.5, 0.4855], ["Ga", 0.6667, 0.8333, 0.4855], ["Ga", 0.5, 0.0, 0.4855], ["Ga", 0.6667, 0.3333, 0.4855], ["Ga", 0.8333, 0.6667, 0.4855], ["Ga", 0.8333, 0.1667, 0.4855], ["N", 0.1667, 0.6667, 0.4719], ["N", 0.3333, 1.0, 0.4719], ["N", 0.1667, 0.1667, 0.4719], ["N", 0.3333, 0.5, 0.4719], ["N", 0.5, 0.8333, 0.4719], ["N", 0.5, 0.3333, 0.4719], ["N", 0.6667, 0.6667, 0.4719], ["N", 0.8333, 1.0, 0.4719], ["N", 0.6667, 0.1667, 0.4719], ["N", 0.8333, 0.5, 0.4719], ["N", 0.0, 0.8333, 0.4719], ["N", 1.0, 0.3333, 0.4719], ["Ga", 0.1667, 0.6667, 0.4303], ["Ga", 0.3333, 1.0, 0.4303], ["Ga", 0.1667, 0.1667, 0.4303], ["Ga", 0.3333, 0.5, 0.4303], ["Ga", 0.5, 0.8333, 0.4303], ["Ga", 0.5, 0.3333, 0.4303], ["Ga", 0.6667, 0.6667, 0.4303], ["Ga", 0.8333, 1.0, 0.4303], ["Ga", 0.6667, 0.1667, 0.4303], ["Ga", 0.8333, 0.5, 0.4303], ["Ga", 0.0, 0.8333, 0.4303], ["Ga", 1.0, 0.3333, 0.4303], ["N", 0.0, 0.5, 0.4167], ["N", 0.1667, 0.8333, 0.4167], ["N", 0.0, 0.0, 0.4167], ["N", 0.1667, 0.3333, 0.4167], ["N", 0.3333, 0.6667, 0.4167], ["N", 0.3333, 0.1667, 0.4167], ["N", 0.5, 0.5, 0.4167], ["N", 0.6667, 0.8333, 0.4167], ["N", 0.5, 0.0, 0.4167], ["N", 0.6667, 0.3333, 0.4167], ["N", 0.8333, 0.6667, 0.4167], ["N", 0.8333, 0.1667, 0.4167], ["Ga", 0.0, 0.5, 0.3752], ["Ga", 0.1667, 0.8333, 0.3752], ["Ga", 0.0, 0.0, 0.3752], ["Ga", 0.1667, 0.3333, 0.3752], ["Ga", 0.3333, 0.6667, 0.3752], ["Ga", 0.3333, 0.1667, 0.3752], ["Ga", 0.5, 0.5, 0.3752], ["Ga", 0.6667, 0.8333, 0.3752], ["Ga", 0.5, 0.0, 0.3752], ["Ga", 0.6667, 0.3333, 0.3752], ["Ga", 0.8333, 0.6667, 0.3752], ["Ga", 0.8333, 0.1667, 0.3752], ["N", 0.1667, 0.6667, 0.3616], ["N", 0.3333, 1.0, 0.3616], ["N", 0.1667, 0.1667, 0.3616], ["N", 0.3333, 0.5, 0.3616], ["N", 0.5, 0.8333, 0.3616], ["N", 0.5, 0.3333, 0.3616], ["N", 0.6667, 0.6667, 0.3616], ["N", 0.8333, 1.0, 0.3616], ["N", 0.6667, 0.1667, 0.3616], ["N", 0.8333, 0.5, 0.3616], ["N", 0.0, 0.8333, 0.3616], ["N", 1.0, 0.3333, 0.3616], ["H", 0.3333, 1.0, 0.3399], ["H", 0.1667, 0.1667, 0.3399], ["H", 0.3333, 0.5, 0.3399], ["H", 0.5, 0.8333, 0.3399], ["H", 0.6667, 0.6667, 0.3399], ["H", 0.6667, 0.1667, 0.3399], ["H", 0.8333, 0.5, 0.3399], ["H", 0.0, 0.8333, 0.3399], ["H", 1.0, 0.3333, 0.3399], ["Ga", 0.9996, 0.5009, 0.9998], ["Ga", 0.1663, 0.836, 0.9993], ["Ga", 0.0017, 0.0005, 0.0018], ["Ga", 0.1644, 0.3354, 0.9999], ["Ga", 0.3343, 0.6674, 0.9996], ["Ga", 0.3342, 0.17, 0.9988], ["Ga", 0.5014, 0.5006, 0.9998], ["Ga", 0.6636, 0.8299, 0.0029], ["Ga", 0.5063, 0.0015, 0.0008], ["Ga", 0.6674, 0.3322, 0.0], ["Ga", 0.8353, 0.6697, 0.9991], ["Ga", 0.8363, 0.1686, 0.0018], ["N", 0.1681, 0.6692, 0.0124], ["N", 0.3366, 0.003, 0.0121], ["N", 0.1681, 0.1691, 0.0132], ["N", 0.3342, 0.5005, 0.0133], ["N", 0.4985, 0.8321, 0.0146], ["N", 0.501, 0.3342, 0.013], ["N", 0.6681, 0.6653, 0.0141], ["N", 0.8326, 0.9995, 0.0143], ["N", 0.6708, 0.169, 0.0148], ["N", 0.8325, 0.5019, 0.0128], ["N", 0.001, 0.8342, 0.0145], ["N", 0.9991, 0.3353, 0.0149], ["Ga", 0.167, 0.6671, 0.0545], ["Ga", 0.3336, 0.0006, 0.0543], ["Ga", 0.1674, 0.1676, 0.0549], ["Ga", 0.3335, 0.5001, 0.0547], ["Ga", 0.4992, 0.833, 0.0556], ["Ga", 0.5001, 0.3335, 0.0547], ["Ga", 0.6672, 0.6658, 0.0553], ["Ga", 0.8334, 0.0003, 0.0556], ["Ga", 0.6674, 0.1673, 0.0556], ["Ga", 0.8332, 0.5004, 0.0545], ["Ga", 0.9999, 0.8329, 0.0553], ["Ga", 1.0, 0.3338, 0.0555], ["N", 0.0, 0.5, 0.0687], ["N", 0.1667, 0.8333, 0.0687], ["N", 0.0, 0.0, 0.0687], ["N", 0.1667, 0.3333, 0.0687], ["N", 0.3333, 0.6667, 0.0687], ["N", 0.3333, 0.1667, 0.0687], ["N", 0.5, 0.5, 0.0687], ["N", 0.6667, 0.8333, 0.0687], ["N", 0.5, 0.0, 0.0687], ["N", 0.6667, 0.3333, 0.0687], ["N", 0.8333, 0.6667, 0.0687], ["N", 0.8333, 0.1667, 0.0687], ["Ga", 0.0, 0.5, 0.1103], ["Ga", 0.1667, 0.8333, 0.1103], ["Ga", 0.0, 0.0, 0.1103], ["Ga", 0.1667, 0.3333, 0.1103], ["Ga", 0.3333, 0.6667, 0.1103], ["Ga", 0.3333, 0.1667, 0.1103], ["Ga", 0.5, 0.5, 0.1103], ["Ga", 0.6667, 0.8333, 0.1103], ["Ga", 0.5, 0.0, 0.1103], ["Ga", 0.6667, 0.3333, 0.1103], ["Ga", 0.8333, 0.6667, 0.1103], ["Ga", 0.8333, 0.1667, 0.1103], ["N", 0.1667, 0.6667, 0.1239], ["N", 0.3333, 1.0, 0.1239], ["N", 0.1667, 0.1667, 0.1239], ["N", 0.3333, 0.5, 0.1239], ["N", 0.5, 0.8333, 0.1239], ["N", 0.5, 0.3333, 0.1239], ["N", 0.6667, 0.6667, 0.1239], ["N", 0.8333, 1.0, 0.1239], ["N", 0.6667, 0.1667, 0.1239], ["N", 0.8333, 0.5, 0.1239], ["N", 0.0, 0.8333, 0.1239], ["N", 1.0, 0.3333, 0.1239], ["Ga", 0.1667, 0.6667, 0.1654], ["Ga", 0.3333, 1.0, 0.1654], ["Ga", 0.1667, 0.1667, 0.1654], ["Ga", 0.3333, 0.5, 0.1654], ["Ga", 0.5, 0.8333, 0.1654], ["Ga", 0.5, 0.3333, 0.1654], ["Ga", 0.6667, 0.6667, 0.1654], ["Ga", 0.8333, 1.0, 0.1654], ["Ga", 0.6667, 0.1667, 0.1654], ["Ga", 0.8333, 0.5, 0.1654], ["Ga", 0.0, 0.8333, 0.1654], ["Ga", 1.0, 0.3333, 0.1654], ["N", 0.0, 0.5, 0.179], ["N", 0.1667, 0.8333, 0.179], ["N", 0.0, 0.0, 0.179], ["N", 0.1667, 0.3333, 0.179], ["N", 0.3333, 0.6667, 0.179], ["N", 0.3333, 0.1667, 0.179], ["N", 0.5, 0.5, 0.179], ["N", 0.6667, 0.8333, 0.179], ["N", 0.5, 0.0, 0.179], ["N", 0.6667, 0.3333, 0.179], ["N", 0.8333, 0.6667, 0.179], ["N", 0.8333, 0.1667, 0.179], ["Ga", 0.0, 0.5, 0.2206], ["Ga", 0.1667, 0.8333, 0.2206], ["Ga", 0.0, 0.0, 0.2206], ["Ga", 0.1667, 0.3333, 0.2206], ["Ga", 0.3333, 0.6667, 0.2206], ["Ga", 0.3333, 0.1667, 0.2206], ["Ga", 0.5, 0.5, 0.2206], ["Ga", 0.6667, 0.8333, 0.2206], ["Ga", 0.5, 0.0, 0.2206], ["Ga", 0.6667, 0.3333, 0.2206], ["Ga", 0.8333, 0.6667, 0.2206], ["Ga", 0.8333, 0.1667, 0.2206], ["N", 0.1667, 0.6667, 0.2342], ["N", 0.3333, 1.0, 0.2342], ["N", 0.1667, 0.1667, 0.2342], ["N", 0.3333, 0.5, 0.2342], ["N", 0.5, 0.8333, 0.2342], ["N", 0.5, 0.3333, 0.2342], ["N", 0.6667, 0.6667, 0.2342], ["N", 0.8333, 1.0, 0.2342], ["N", 0.6667, 0.1667, 0.2342], ["N", 0.8333, 0.5, 0.2342], ["N", 0.0, 0.8333, 0.2342], ["N", 1.0, 0.3333, 0.2342], ["H", 0.3333, 1.0, 0.2558], ["H", 0.1667, 0.1667, 0.2558], ["H", 0.3333, 0.5, 0.2558], ["H", 0.5, 0.8333, 0.2558], ["H", 0.6667, 0.6667, 0.2558], ["H", 0.6667, 0.1667, 0.2558], ["H", 0.8333, 0.5, 0.2558], ["H", 0.0, 0.8333, 0.2558], ["H", 1.0, 0.3333, 0.2558], ["O", 0.9054, 0.5069, 0.863], ["O", 0.4804, 0.3402, 0.6803], ["Ta", 0.941, 0.9857, 0.775], ["Ca", 0.8041, 0.2972, 0.6658], ["O", 0.434, 0.287, 0.8199], ["O", 0.4711, 0.4842, 0.7321], ["Ta", 0.5111, 0.0884, 0.7453], ["O", 0.3155, 0.9357, 0.7445], ["Ta", 0.4754, 0.358, 0.8574], ["Ta", 0.1449, 0.484, 0.6619], ["Ta", 0.0768, 0.6355, 0.882], ["O", 0.7441, 0.8145, 0.8581], ["Ta", 0.7063, 0.7012, 0.8264], ["O", 0.4585, 0.7727, 0.6811], ["O", 0.3367, 0.4986, 0.9123], ["O", 0.6677, 0.8208, 0.963], ["O", 0.6552, 0.293, 0.9618], ["O", 0.8591, 0.6989, 0.9604], ["O", 0.3329, 0.1906, 0.9596], ["O", 0.1439, 0.8514, 0.961], ["O", 0.9975, 0.7061, 0.9078], ["Ta", 0.6446, 0.1577, 0.9372], ["O", 0.1584, 0.9957, 0.9146], ["O", 0.6184, 0.5974, 0.6878], ["Ta", 0.6615, 0.5027, 0.6544], ["Ta", 0.3195, 0.8255, 0.846], ["Ta", 0.6656, 0.8991, 0.8811], ["O", 0.6255, 0.5318, 0.8558], ["O", 0.5093, 0.1274, 0.7835], ["O", 0.1281, 0.1006, 0.773], ["O", 0.7766, 0.835, 0.7979], ["O", 0.1943, 0.6564, 0.6812], ["O", 0.1348, 0.3461, 0.9626], ["Ta", 0.8988, 0.1897, 0.8347], ["Ta", 0.9999, 0.3511, 0.938], ["Ta", 0.2946, 0.7924, 0.7174], ["O", 0.975, 0.9954, 0.6363], ["O", 0.195, 0.8374, 0.6346], ["O", 0.5137, 0.2502, 0.7308], ["Ta", 0.3477, 0.8246, 0.6539], ["O", 0.7008, 0.137, 0.739], ["Ca", 0.141, 0.9726, 0.6643], ["O", 0.4794, 0.1146, 0.9162], ["O", 0.8533, 0.159, 0.961], ["O", 0.6985, 0.1355, 0.825], ["O", 0.8683, 0.8924, 0.9156], ["O", 0.1864, 0.3531, 0.6358], ["O", 0.8056, 0.6503, 0.6349], ["O", 0.3638, 0.279, 0.8935], ["O", 0.7147, 0.3777, 0.8131], ["O", 0.3095, 0.9161, 0.6858], ["O", 0.3334, 0.6493, 0.7296], ["Ta", 0.187, 0.3985, 0.8843], ["O", 0.8634, 0.0294, 0.745], ["O", 0.931, 0.0961, 0.8067], ["O", 0.2066, 0.5539, 0.8585], ["O", 0.3216, 0.483, 0.6801], ["O", 0.0146, 0.3595, 0.6849], ["O", 0.5135, 0.6071, 0.8142], ["O", 0.5071, 0.862, 0.8617], ["Ta", 0.4701, 0.6371, 0.7056], ["O", 0.5057, 0.9288, 0.7237], ["O", 0.7179, 0.0701, 0.6818], ["O", 0.8403, 0.1576, 0.6337], ["O", 0.3028, 0.1693, 0.6346], ["O", 0.3404, 0.7238, 0.8154], ["Ta", 0.7122, 0.9831, 0.7176], ["O", 0.8023, 0.0767, 0.8673], ["O", 0.6712, 0.3547, 0.6343], ["O", 0.2629, 0.7955, 0.8854], ["Ta", 0.4645, 0.6266, 0.9378], ["O", 0.8446, 0.6563, 0.8201], ["O", 0.7411, 0.4531, 0.6867], ["O", 0.9788, 0.9871, 0.9625], ["O", 0.8361, 0.9392, 0.6909], ["O", 0.8192, 0.2838, 0.9195], ["Ta", 0.9999, 0.8294, 0.9369], ["O", 0.072, 0.2605, 0.9109], ["O", 0.6756, 0.8456, 0.6344], ["O", 0.114, 0.7185, 0.8422], ["O", 0.5621, 0.2467, 0.8616], ["O", 0.9869, 0.4814, 0.9614], ["O", 0.7624, 0.5345, 0.7406], ["O", 0.6239, 0.786, 0.7252], ["O", 0.9542, 0.8214, 0.7619], ["Ta", 0.3283, 0.1458, 0.9219], ["O", 0.5129, 0.5215, 0.9607], ["O", 0.4886, 0.9708, 0.6335], ["O", 0.4967, 0.4756, 0.6338], ["O", 0.3085, 0.6581, 0.6326], ["O", 0.6959, 0.0101, 0.9176], ["Ta", 0.8107, 0.9696, 0.9435], ["O", 0.5587, 0.0117, 0.9638], ["Ta", 0.9475, 0.657, 0.7534], ["Ta", 0.8144, 0.9934, 0.6543], ["Ta", 0.5631, 0.1848, 0.823], ["O", 0.2385, 0.4237, 0.7962], ["O", 0.0091, 0.4774, 0.6351], ["Ta", 0.8961, 0.5105, 0.8225], ["O", 0.3393, 0.4305, 0.8553], ["O", 0.3628, 0.679, 0.9606], ["O", 0.0901, 0.4932, 0.9055], ["O", 0.9867, 0.5844, 0.7848], ["O", 0.9505, 0.3701, 0.8204], ["O", 0.0926, 0.7008, 0.7285], ["O", 0.5817, 0.7449, 0.9085], ["Ca", 0.3253, 0.2991, 0.776], ["Ta", 0.3109, 0.307, 0.6615], ["O", 0.0688, 0.2686, 0.8555], ["Ta", 0.5997, 0.4375, 0.7155], ["Ta", 0.3241, 0.5461, 0.8239], ["O", 0.3869, 0.0053, 0.8337], ["O", 0.1884, 0.1747, 0.6845]]}, "definitions": "The barrier for holes is the channel's valence edge less the insulator's, and that for electrons is the insulator's conduction edge less the channel's. By our own rule, the glass's valence edge passes over one filled level for every 20 anions, which in oxides usually puts it 0.2 to 0.7 eV under the highest, and with nitrogen can put it further. Its conduction edge passes over up to as many empty levels that are spread over fewer than ten atoms.", "run_times": ["r²SCAN and HSE06 on the channel's crystal (4 atoms): 11 s on 16 vCPUs (Intel Xeon).", "melt, quench and vibrations of the glass with PET-MAD, 6 runs (97 atoms): 1,862 to 2,019 s each on 4 vCPUs (AMD EPYC).", "r²SCAN relaxation of the glass in the DFT code, 6 runs (97 atoms): 222 to 972 s each on 16 vCPUs (Intel Xeon).", "levels of the glass in the DFT code, once with HSE06 and twice with dielectric-dependent PBE0, 6 runs (97 atoms): 283 to 725 s each on 16 vCPUs (Intel Xeon).", "melt and quench of the insulator on the channel with PET-MAD, 10 runs (281 atoms): 801 to 2,322 s each on 16 vCPUs (AMD EPYC, Intel Xeon).", "r²SCAN relaxation of the stack in the DFT code, 10 runs (371 atoms): 545 to 1,282 s each on 16 vCPUs (Intel Xeon)."]}